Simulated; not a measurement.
{"formula": "SrCeEuNbO6", "space_group": "P-1", "property": "magnetic ground state among collinear orders", "method": {"name": "r²SCAN+U (U = 1 eV on Ce)", "program": "dft", "known_error": "On oxides and halides of Ce and uranium we have tested it on only two measured magnets, which are too few to give its error."}, "notes": ["The moments are spins alone, and a site's is that within a sphere whose radius is about 0.4 of its atom's shortest bond.", "A label such as Ce1 counts that element's sites, in the structure's order.", "r²SCAN can make the volume of a compound of divalent Eu 5% too small.", "The electrons with a U may settle in several states, and this is the lowest that a search found in this cell. The moment on Ce is the spin alone, without the orbital moment, which opposes the spin and is usually larger.", "r²SCAN puts europium's filled 4f states too high, so the real gap may be much wider than r²SCAN's."], "caution": "Some of these results are doubtful; see the notes after them.", "values": {"magnetic_order": "ferromagnetic", "kind_of_order_is_decided_in_this_method": false, "net_moment_μB_per_formula_unit": 8.0, "magnetisation_T": 0.63, "site_moments_μB": {"Ce1": 0.94, "Ce2": 0.95, "Eu": 6.63, "Nb1": 0.05, "Nb2": 0.05}, "list_of_orders": [{"order": "parallel spins", "energy_meV_per_magnetic_atom": 0}, {"order": "spins opposed in none of the Ce2–Eu pairs at 3.42 Å, none of the Ce1–Eu pairs at 3.54 Å, none at 3.68 Å and all of the Ce2–Eu pairs at 3.92 Å", "energy_meV_per_magnetic_atom": 1.7}, {"order": "spins opposed in none of the Ce2–Eu pairs at 3.42 Å, none of the Ce1–Eu pairs at 3.54 Å, all at 3.68 Å and none of the Ce2–Eu pairs at 3.92 Å", "energy_meV_per_magnetic_atom": 2.0}, {"order": "spins opposed in all of the Ce2–Eu pairs at 3.42 Å, none of the Ce1–Eu pairs at 3.54 Å, none at 3.68 Å and none of the Ce2–Eu pairs at 3.92 Å", "energy_meV_per_magnetic_atom": 3.8}, {"order": "Ce opposed to Eu (spins opposed in all of the Ce2–Eu pairs at 3.42 Å, all of the Ce1–Eu pairs at 3.54 Å, all at 3.68 Å and all of the Ce2–Eu pairs at 3.92 Å)", "energy_meV_per_magnetic_atom": 8.3}]}, "structure": {"cell": {"a": 5.843, "b": 6.033, "c": 8.361, "alpha": 89.8, "beta": 89.61, "gamma": 90}, "sites": [["Sr", "2i", 0.0125, 0.5491, 0.2476], ["Ce", "1a", 0, 0, 0], ["Ce", "1h", 0.5, 0.5, 0.5], ["Eu", "2i", 0.4824, 0.0519, 0.2507], ["Nb", "1b", 0, 0, 0.5], ["Nb", "1e", 0.5, 0.5, 0], ["O", "2i", 0.1099, 0.0376, 0.7263], ["O", "2i", 0.1805, 0.272, 0.4381], ["O", "2i", 0.2225, 0.3166, 0.0483], ["O", "2i", 0.2745, 0.8152, 0.4458], ["O", "2i", 0.3237, 0.7763, 0.0616], ["O", "2i", 0.4001, 0.5448, 0.7729]], "relaxed_in": "r²SCAN+U (U = 1 eV on Ce)", "starting_structure": "a calculated one from the Alexandria database"}, "ground_state": {"method": "r²SCAN+U", "program": "dft", "energy_above_hull_meV_per_atom": 14}, "notes_on_the_results": {"notes": ["By their coarse meshes of k-points, the list's energies can be several meV off.", "Three compounds that might be among its lowest competing phases, Ce₁₃Eu₃O₂₄ (structure by analogy, space group C2, with 40 atoms in its primitive cell), Ce₁₅EuO₂₄ (structure by analogy, space group C2, with 40 atoms in its primitive cell) and Ce₇EuO₁₂ (structure by analogy, space group I2_12_12_1, with 40 atoms in its primitive cell), went uncalculated, so the energy above the hull may be too low.", "The magnetic order is undecided, since the lowest states are too close to rank with confidence. The values are for one of them.", "This is the lowest state found from 23 collinear starts. The list's distances and energies, per Ce or Eu atom, are from rougher runs with fewer k-points, on the structure relaxed from parallel spins. In the rougher runs, an opposed order at +2.0 meV per Ce or Eu atom has a gap in r²SCAN+U that is 0.05 eV wider than parallel spins'. The list leaves out further states, from +2.4 up."]}}